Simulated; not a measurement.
{"formula": "ScRuCuGa", "space_group": "F-43m", "property": "orbital make-up of the electronic states", "method": {"name": "r²SCAN, with Löwdin's projections of the states", "program": "our DFT code", "known_error": "In our tests on 61 crystals, our DFT code and VASP agreed within 0.05 eV on a centre and 1 point on a share nine times in ten, but another choice of orbitals often changes a share by 10 to 60% of itself, and typically moves a centre by 0.1 eV, or by 0.3 for an early metal's d and 0.7 for a metal's p."}, "notes": ["Our DFT code projects the states on free atoms' orbitals, made orthogonal by Löwdin's method, and our own script averages over energy, so counts and shares are approximate.", "A shell's centre is the mean energy of the middle 80% of its filled states, over all its element's atoms, and its marks are the means around their 10% and 90% points. Its count includes its share of the bonds, so a formally empty shell has one too.", "Energies are from the Fermi level, and states are counted down to −12 eV, or −17 for Sc 3d, Ga 4s and Ga 4p. A shell may have gaps between its marks, so its centre is a mean and needn't be a level. Weight in a distant band can pull a mark far out, and the centre too.", "Densities of states are of both spins, and are converged to about 5%, except beside narrow peaks and in dips. Those at the Fermi level are averaged over about 0.1 eV, so beside a steep edge they take in its tail.", "The rest of the states lies in shells that aren't named, such as most elements' outer s, or in no orbital, as between the atoms. Most metals' empty p shells aren't projected on, so their neighbours' counts and shares take in part of that weight.", "The d shell of Sc is wide enough to take in part of the neighbours' states, so its weight in the filled states and at the Fermi level can be too high."], "structure": {"cell": {"a": 6.172}, "sites": [["Sc", "4a", 0, 0, 0], ["Ru", "4c", 0.25, 0.25, 0.25], ["Cu", "4d", 0.75, 0.75, 0.75], ["Ga", "4b", 0.5, 0.5, 0.5]], "relaxed_in": "r²SCAN", "starting_structure": "a calculated one from the Open Quantum Materials Database"}, "values": {"filled_shells": {"Sc 3d": {"electrons_per_atom": 1.9, "centre_eV": -2.46, "lower_mark_eV": -5.7, "upper_mark_eV": -0.4}, "Ru 4d": {"electrons_per_atom": 7.6, "centre_eV": -2.05, "lower_mark_eV": -4.2, "upper_mark_eV": -0.9}, "Cu 3d": {"electrons_per_atom": 9.7, "centre_eV": -3.67, "lower_mark_eV": -4.3, "upper_mark_eV": -2.6}, "Ga 4s": {"electrons_per_atom": 1.2, "centre_eV": -7.32, "lower_mark_eV": -8.6, "upper_mark_eV": -2.9}, "Ga 4p": {"electrons_per_atom": 2.5, "centre_eV": -3.42, "lower_mark_eV": -5.4, "upper_mark_eV": -0.8}}, "states_at_the_fermi_level_per_eV_per_atom": 0.53, "mean_states_per_eV_per_atom_in_ranges_from_the_fermi_level": {"−1.5 to 0 eV": 0.65, "−0.3 to 0 eV": 0.56, "0 to 0.3 eV": 0.5, "0 to 1.5 eV": 0.5}, "shares_at_the_fermi_level_percent": {"Ru 4d": 35, "Sc 3d": 26, "Ga 4p": 19, "Cu 3d": 7, "Ga 4s": 2, "the rest": 11}, "states_at_the_fermi_level_per_eV_per_atom_of_its_element": {"Sc 3d": 0.55, "Ru 4d": 0.74, "Cu 3d": 0.15, "Ga 4s": 0.046, "Ga 4p": 0.4}}, "ground_state": {"method": "r²SCAN", "program": "our DFT code", "energy_above_hull_meV_per_atom": 109, "magnetic_order": "none"}, "notes_on_the_results": {"notes": ["Within 1.5 eV of the Fermi level the density of states, per eV and atom and averaged over about 0.1 eV, is highest (1.55) at the lower end of that range. Unaveraged, it is under 0.002, as in a gap or a very light band, from about +1.37 to +1.62 eV."]}, "run_times": {"this_property": ["Our DFT code, r²SCAN single point with density of states (4 atoms, 10×10×10 k-mesh, 18×18×18 k-mesh for the density of states): 32 s on 4 vCPUs (Intel Xeon)."]}}